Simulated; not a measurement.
{"formula": "V5Ir2Pt4", "space_group": "Pbam", "property": "magnetic ground state among collinear orders", "method": {"name": "r²SCAN", "program": "dft", "known_error": "On metals of V to Ni other than oxides and halides in our tests, it told rightly whether a magnet has a net moment or is an antiferromagnet in 82 of 96, made strong magnets' net moments 14% too large on average, and gave moments to 13 of 22 that have no magnetic order. Its competing phases and elements may have used any of our builds. Put on one zero, their energies agreed within 0.13 meV per atom in nine of ten, but about one magnetic run in fifty ended in another state."}, "notes": ["The moments are spins alone, and a site's is that within a sphere whose radius is about 0.4 of its atom's shortest bond.", "A label such as V1 counts that element's sites, in the structure's order.", "The values with spin–orbit coupling rest on a further run, with no atom moved and the spins started along c. All the others leave it out.", "Plain r²SCAN's moments in the antiferromagnetic metals that we tested were about right where the measured ones are large, but 1 to 2 μB too high where those are about 2 μB or less. Plain r²SCAN also gives moments, small or large, to many metals that have no magnetic order."], "caution": "Some of these results are doubtful; see the notes after them.", "structure": {"cell": {"a": 6.949, "b": 16.595, "c": 2.738}, "sites": [["V", "2a", 0, 0, 0], ["V", "4g", 0.1268, 0.4343, 0], ["V", "4g", 0.2348, 0.2091, 0], ["Ir", "4h", 0.0419, 0.3051, 0.5], ["Pt", "4h", 0.0785, 0.8572, 0.5], ["Pt", "4h", 0.2147, 0.5697, 0.5]], "relaxed_in": "r²SCAN", "starting_structure": "a calculated one from the Alexandria database"}, "values": {"magnetic_order": "antiferromagnetic", "kind_of_order_is_decided_in_this_method": true, "net_moment_μB_per_formula_unit": 0.0, "site_moments_μB": {"V1": [1.38, -1.38], "V2": [1.3, -1.3], "V3": [0.03, -0.03]}, "with_spin_orbit": {"sizes_of_spin_moments_μB": {"V": {"from": 0.02, "to": 1.36}}, "net_spin_moment_μB_per_formula_unit": 0.0}, "without_it_on_the_same_k_points": {"sizes_of_spin_moments_μB": {"V": {"from": 0.21, "to": 1.4}}, "net_spin_moment_μB_per_formula_unit": 0.41}, "list_of_orders": [{"order": "the ground state's order (spins opposed in all of the V1–V1 pairs at 2.75 Å, none of the V1–V2 pairs at 2.84 Å and none of the V2–V2 pairs at 6.99 Å)", "energy_meV_per_magnetic_atom": -39}, {"order": "spins opposed in all of the V1–V1 pairs at 2.75 Å, none of the V1–V2 pairs at 2.84 Å and all of the V2–V2 pairs at 6.99 Å", "energy_meV_per_magnetic_atom": -35}, {"order": "spins opposed in all of the V1–V1 pairs at 2.75 Å, half of the V1–V2 pairs at 2.84 Å and half of the V2–V2 pairs at 6.99 Å", "energy_meV_per_magnetic_atom": -35}, {"order": "spins opposed in none of the V1–V1 pairs at 2.75 Å, none of the V3–V3 pairs at 2.75 Å, none of the V1–V2 pairs at 2.84 Å, all of the V2–V3 pairs at 3.60 Å and none of the V2–V2 pairs at 6.99 Å (0.6 to 1.4 μB on V)", "energy_meV_per_magnetic_atom": 0}]}, "ground_state": {"method": "r²SCAN", "program": "dft", "energy_above_hull_meV_per_atom": 54}, "notes_on_the_results": {"notes": ["By their coarse meshes of k-points, the list's energies can be several meV off.", "Spins are opposed in all of the V1–V1 pairs at 2.74 Å and in all of the V2–V2 pairs at 2.74 Å. The spins form alternating (001) layers, 2.7 Å apart.", "This is the lowest state found from 84 collinear starts. The list's distances and energies, per magnetic atom, are from rougher runs with fewer k-points, on the structure relaxed from parallel spins. With the two compared states relaxed and with the full k-points, this state lies 47 meV per magnetic atom below the state that parallel spins led to. Some spins of a parallel start turned over by themselves, so there is no relaxed parallel state to compare with. The list leaves out further states, from −16.3 up. The atoms that count as magnetic here are 3/5 of the V."]}}